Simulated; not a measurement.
{"what": "One He atom of 8 eV hits bare W(100), along the normal, as an ion from a plasma would", "aimed_at": "point 8 of an evenly scattered sequence", "series": "Other records change one of the energy, the projectile, the angle, the aim and the surface.", "method": "Born–Oppenheimer dynamics on r²SCAN forces from plane-wave PAW DFT in VASP, at a cutoff of 400 eV, with the PAW files W_sv_GW and He_GW, one k-point off Γ, Gaussian smearing of 0.2 eV and no dipole correction. Our script moved the atoms by velocity Verlet, with a varying time step. The slab was relaxed in r²SCAN, to forces of 0.04 eV/Å, and starts at rest, with no thermal or zero-point motion. The He arrives as a neutral atom with 8 eV far from the surface, and stands for an ion that has been neutralised on its way in. The atoms at the slab's back are on weak springs, with friction and a mass of at least 16 daltons, so that they take up the shock as a deep solid would. Atoms over 3.6 Å to the side of the first contact have a weaker friction, which takes up what would have spread sideways, unless the projectile has touched them or they're off their sites. Spin-polarised states are tried as atoms come loose, but only for H and for those with two or more unpaired electrons when free, and not always for fast ones, which can be taken out from 1 Å beyond a bond's length. If a trial's state is lower, and the atom or group that gains the moment is loose, that gets the difference back as motion, having been pulled back by too high a state. Otherwise the difference is lost. Whatever comes clear of the slab is taken out of the cell, and its energy is corrected for the rest of its way by calculating it and the slab apart. The run ends 60 fs after the last atom had 1 eV or was on its way out, or at a limit of time or steps. It goes on for up to 510 fs after the hardest collision while a halogen, or a projectile heavier than He, is driven in and most of the energy is potential, since it may then rebound. If a bond has changed, an atom other than H is over 2 Å from its place, or the slab has gained or lost an atom, it's then relaxed with its back held, which is a sudden quench.", "surface": "The slab was cut from the bulk crystal, with 7 atomic layers. The lowest 2 are held at the bulk's places. The cell is narrower than the usual one, in which the electrons converged too slowly. That should matter little, since He of this energy hardly moves W. For this impact it was thickened by 1.6 Å of its crystal. The cell is W₆₄, over 80 Å², and 11.1 Å thick. Here only 8 atoms count as its back, and the rest are free. In r²SCAN its top layer relaxed into the c(2×2) zigzag, with its atoms 0.28 Å to either side of their ideal places.", "known_errors": "This is one trajectory, and no yield or mean. The first collision changes smoothly with the aim and the energy, but what leaves and what damage stays can change wholly with a shift of a few tenths of an Å, as a real surface's vibrations would bring. The surface is undamaged, where one under a plasma is soon disordered. The electrons stay in their ground state, so an ion's neutralisation energy and any heating of the electrons are left out. Along the part of its path that lies no more than 1 Å outside the slab, Lindhard and Scharff's formula puts the projectile's loss to them at 0.4 eV (5% of its energy), which is only a rough guide for so slow an atom. The usual cells' sizes and frictions were tested with the learned potential NEP89 and a ZBL repulsion, on 780 impacts of Ar at 25 to 75 eV on 13 surfaces, against cells of about 800 to 1,500 atoms, which for the amorphous ones were wider but no deeper. The projectile's fate was the same in 97%, and the energy that it kept differed by a mean 0.4% of the impact's. Where either cell lost an atom off its top, both lost as many in about 70%. The counts of broken bonds differed by 28% of their mean. In r²SCAN this method passed our check against measured scattering and trapping of noble gases on Pt and W, which doesn't test damage or sputtering. For Xe of 4 to 14 eV on Pt(111), the 89 of 96 trajectories that left at the measured angles lost a mean 47% of their energy, against 53% measured at 800 K (Rettner, Barker and Bethune, Phys. Rev. Lett. 67, 2183 (1991), read off a later replot). Their mean error was 11% of the loss, and 34% of its larger changes, of which 94% had the right sign. That met the mark that we had set beforehand. Of He atoms of 8, 15 and 25 eV on W(100), in a narrower cell of 64 atoms with the c(2×2) reconstruction, 0 of 32, 4 of 32, 9 of 32 weren't reflected, which a thin slab and a short run overstate, against 1%, 6%, 20% measured (van Gorkum and Kornelsen, Radiat. Eff. 52, 25 (1980)). That met the mark that we had set beforehand.", "depths": "Depths count down from the host's top, which is the highest atom of its own elements in the slab at rest, outside any loose molecule, and are negative above that. Bonds are judged by distance.", "first_atoms_near_the_line_of_flight_in_r²SCAN": [{"atom": "W", "depth_Å": 1.5, "off_the_line_by_Å": 0.19, "bonded_to": "13 W", "its_shortest_bond_Å": 2.49, "Bader_charge_e": 0.07}, {"atom": "W", "depth_Å": 4.66, "off_the_line_by_Å": 0.21, "bonded_to": "14 W", "its_shortest_bond_Å": 2.72, "Bader_charge_e": 0.03}, {"atom": "W", "depth_Å": 7.81, "off_the_line_by_Å": 0.22, "bonded_to": "14 W", "its_shortest_bond_Å": 2.71, "Bader_charge_e": 0.04}, {"atom": "W", "depth_Å": 10.85, "off_the_line_by_Å": 0.22, "bonded_to": "9 W", "its_shortest_bond_Å": 2.63, "Bader_charge_e": -0.16}], "outcome_in_r²SCAN": "The He is reflected, and keeps 7.37 eV (92.1% of its energy). Nothing else leaves within 111 fs. No bond is left broken or new.", "the_trajectory_in_r²SCAN": {"fs": 111, "steps": 77, "the_projectile's_greatest_depth_Å": 0.22, "its_closest_approaches_Å": {"W": 1.34}, "what_came_clear": [{"what": "He", "through": "the top", "clear_after_fs": 48, "kinetic_energy_far_away_eV": 7.37, "degrees_from_the_normal": 21, "turned_by_degrees": 159, "cost_of_the_rest_of_its_way_when_taken_out_eV": -0.01}], "greatest_kinetic_energy_of_one_of_the_slab's_atoms_eV": {"W": {"in_the_trajectory": 0.38, "from_a_head-on_collision_of_two_free_atoms": 0.67}}, "where_the_energy_is_at_the_end_eV": {"the_motion_of_all_that_left": 7.37, "the_motion_of_all_that_stayed": 0.29, "potential_energy": 0.28, "taken_up_by_friction": 0.02, "lost_by_the_total's_error": 0.04}, "some_steps": {"columns": ["fs", "the projectile's depth, Å", "its kinetic energy, eV", "its nearest atom, Å", "the slab's kinetic energy, eV", "the potential energy, eV"], "rows": [[0.7, -2.82, 7.89, "W 3.52", 0.0, 0.11], [4.0, -2.17, 7.64, "W 3.02", 0.0, 0.36], [7.4, -1.52, 7.02, "W 2.60", 0.0, 0.97], [11.1, -0.88, 5.78, "W 2.28", 0.0, 2.21], [15.3, -0.24, 4.02, "W 1.76", 0.02, 3.96], [20.1, 0.22, 0.55, "W 1.34", 0.15, 7.34], [22.7, 0.12, 2.43, "W 1.49", 0.34, 5.22], [27.7, -0.41, 4.64, "W 1.74", 0.47, 2.9], [31.8, -0.98, 5.9, "W 1.76", 0.5, 1.62], [35.5, -1.59, 6.86, "W 2.09", 0.48, 0.67], [42.5, -2.79, 7.31, "W 3.08", 0.39, 0.29], [46.0, -3.4, 7.35, "W 3.65", 0.34, 0.28], [87.5, null, null, null, 0.17, 0.42]]}}, "the_hardest_collision": {"about": "The step with the greatest force on the projectile, before anything had left. Its potential energy counts from the slab at rest and the projectile far away, and is a single point in each method on r²SCAN's structures. ", "fs": 20.1, "depth_Å": 0.22, "nearest_atom": "W", "distance_Å": 1.34, "r²SCAN_force_eV_per_Å": 19.2, "the_projectile's_kinetic_energy_eV": 0.55, "potential_energy_eV": {"r²SCAN": 7.35, "r²SCAN+rVV10": 7.29, "PBEsol": 6.92, "RPBE": 7.71}, "the_methods'_spread": "0.79 eV, which is 10% of the impact's energy"}, "starting_structure": {"about": "36 atoms at and beneath the first contact, relaxed in r²SCAN. All places are in Cartesian Å, with x and y from the aim, and z from the host's top. The line of flight crosses x = y = 0 at z = 2.00.", "cell": [[0.0, 8.942, 0.0], [-8.942, -4.471, 0.0], [0.0, 0.0, 25.1]], "atoms": ["W 0.15 -2.09 0.00", "W -2.06 -0.41 0.00", "W 0.15 2.38 0.00", "W 2.41 -0.41 0.00", "W -2.06 4.05 0.00", "W 2.41 4.06 0.00", "W -4.32 -2.09 0.00", "W -4.32 2.38 0.00", "W 0.16 -0.10 -1.50", "W -2.07 2.06 -1.50", "W 2.40 2.06 -1.50", "W -2.07 -2.41 -1.50", "W 2.40 -2.41 -1.50", "W -4.31 -0.09 -1.50", "W 0.16 4.37 -1.50", "W 4.63 -0.09 -1.50", "W -2.07 -0.15 -3.10", "W 0.17 2.12 -3.10", "W 0.17 -2.35 -3.10", "W 2.40 -0.15 -3.10", "W -2.07 4.32 -3.10", "W -4.31 2.12 -3.10", "W -4.31 -2.35 -3.10", "W 2.40 4.32 -3.10", "W 0.17 -0.13 -4.66", "W -2.06 2.10 -4.66", "W -2.06 -2.37 -4.66", "W 2.41 2.10 -4.66", "W 2.41 -2.37 -4.66", "W -4.30 -0.13 -4.66", "W 0.17 4.34 -4.66", "W 4.64 -0.13 -4.66", "W -2.06 -0.13 -6.27", "W 0.17 2.11 -6.27", "W 0.17 -2.36 -6.27", "W 2.41 -0.13 -6.27"]}, "run_times": ["r²SCAN relaxation in VASP, 3 runs (64 atoms): 2,251 to 3,655 s each on 32 vCPUs (AMD EPYC).", "single points of a free atom or molecule in VASP, in several spin states (r²SCAN) (1 atoms): 33 s on 16 vCPUs (AMD EPYC).", "a leg of a r²SCAN trajectory in VASP (65 atoms): 6,965 s on 32 vCPUs (AMD EPYC).", "single points in VASP (r²SCAN, r²SCAN+rVV10, PBEsol, RPBE), 2 runs (64 to 65 atoms): 834 to 1,292 s each on 32 vCPUs (AMD EPYC, Intel Xeon).", "single points of a free atom or molecule in VASP, in several spin states (r²SCAN, r²SCAN+rVV10, PBEsol, RPBE) (1 atoms): 79 s on 16 vCPUs (AMD EPYC).", "r²SCAN single point in VASP, with Bader's charges by critic2 (64 atoms): 726 s on 32 vCPUs (Intel Xeon)."]}